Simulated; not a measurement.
{"series": "Core levels after adsorption of HNEt2 on the metals, nitrides and oxides that meet in selective deposition", "what_changes": "the surface", "about": "These values are gathered from the members' own records, and the series may have further members that aren't given here. A pair of members is compared in the methods that have both. The methods disagree on it if two put it in opposite orders, each by more than any stated margin, and it's otherwise too close to tell if one is within that margin. Signs are counted likewise. A percentage is null where the mean size is within the margin. Agreement between methods doesn't show that they're right.", "quantities": [{"quantity": "N 1s binding energy from the Fermi level, in eV", "methods_and_checks": ["Plane-wave PAW DFT in VASP 6.6.1, as the difference of total energies with and without a core hole, corrected on a surface for the hole's periodic images. Each functional takes the same structure, which r²SCAN+rVV10 in our DFT code relaxed, mostly from a learned potential's proposal. Each element's binding energies are tied to one measured line, so the functionals' agreement on their size shows little, and it's their changes between members that test them. The runs have a frozen core, and on our test molecules r²SCAN's 2p shifts of Al, Si, P and S were on average 6 to 7% larger than all-electron PySCF's, by up to 0.6 eV, and some metals' were off by as large a share or more. A small shift whose initial- and final-state parts nearly cancel can be off by a larger one. A member with unlike atoms of an element gives the sort that its note names. Unless the quantity names an element, that atom can be of another element from one member to the next, as the one that binds comes first. Outside metals each face has its own zero, its vacuum level, so a change of binding energy between faces includes that of their potentials, and spectra wouldn't show it as it stands. Members can differ in their site and coverage, and their own records have the known errors."], "members": [{"member": "bare Cu(111)", "note": "1s of N in HNEt2, bonded to H and 2 C, and to Cu of the surface; its sort is unchecked against measurements", "r²SCAN": 399.54, "RPBE": 399.58, "PBEsol": 399.58}, {"member": "bare Ru(0001)", "note": "1s of N in HNEt2, bonded to H and 2 C, and to Ru of the surface; its sort is unchecked against measurements", "r²SCAN": 399.61, "RPBE": 399.64, "PBEsol": 399.65}, {"member": "Ru(0001), with a quarter layer of O in hcp hollows (2×2)", "note": "1s of N in HNEt2, bonded to H and 2 C, and to Ru of the surface; its sort is unchecked against measurements", "r²SCAN": 399.25, "RPBE": 399.32, "PBEsol": 399.35}, {"member": "bare Mo(110)", "note": "1s of N in HNEt2, bonded to H and 2 C, and to Mo of the surface; its sort is unchecked against measurements", "r²SCAN": 399.84, "RPBE": 399.85, "PBEsol": 399.87}], "agreement": {"margin": 0.1, "all methods": {"on_each_member's_sign": {"agree": 4, "disagree": 0}, "on_each_pair's_order": {"agree": 5, "disagree": 0, "too_close_to_tell": 1}}, "RPBE against r²SCAN": {"on_each_member's_sign": {"agree": 4, "disagree": 0}, "on_each_pair's_order": {"agree": 5, "disagree": 0, "too_close_to_tell": 1}, "mean_difference": 0.0375, "mean_absolute_difference_as_percent_of_the_mean_size": 0.0, "mean_absolute_difference_in_changes_between_members_as_percent_of_their_mean_size": 10.3}, "PBEsol against r²SCAN": {"on_each_member's_sign": {"agree": 4, "disagree": 0}, "on_each_pair's_order": {"agree": 5, "disagree": 0, "too_close_to_tell": 1}, "mean_difference": 0.0525, "mean_absolute_difference_as_percent_of_the_mean_size": 0.0, "mean_absolute_difference_in_changes_between_members_as_percent_of_their_mean_size": 11.4}}}, {"quantity": "shift from free HNEt2's N bonded to H and 2 C, in eV", "methods_and_checks": ["Plane-wave PAW DFT in VASP 6.6.1, as the difference of total energies with and without a core hole, corrected on a surface for the hole's periodic images. Each functional takes the same structure, which r²SCAN+rVV10 in our DFT code relaxed, mostly from a learned potential's proposal. Each element's binding energies are tied to one measured line, so the functionals' agreement on their size shows little, and it's their changes between members that test them. The runs have a frozen core, and on our test molecules r²SCAN's 2p shifts of Al, Si, P and S were on average 6 to 7% larger than all-electron PySCF's, by up to 0.6 eV, and some metals' were off by as large a share or more. A small shift whose initial- and final-state parts nearly cancel can be off by a larger one. A member with unlike atoms of an element gives the sort that its note names. Unless the quantity names an element, that atom can be of another element from one member to the next, as the one that binds comes first. Outside metals each face has its own zero, its vacuum level, so a change of binding energy between faces includes that of their potentials, and spectra wouldn't show it as it stands. Members can differ in their site and coverage, and their own records have the known errors."], "members": [{"member": "bare Cu(111)", "note": "1s of N in HNEt2, bonded to H and 2 C, and to Cu of the surface; counted from free HNEt2's N bonded to H and 2 C; its sort is unchecked against measurements", "r²SCAN": -0.05, "RPBE": -0.21, "PBEsol": -0.04}, {"member": "bare Ru(0001)", "note": "1s of N in HNEt2, bonded to H and 2 C, and to Ru of the surface; counted from free HNEt2's N bonded to H and 2 C; its sort is unchecked against measurements", "r²SCAN": 0.22, "RPBE": 0.1, "PBEsol": 0.29}, {"member": "Ru(0001), with a quarter layer of O in hcp hollows (2×2)", "note": "1s of N in HNEt2, bonded to H and 2 C, and to Ru of the surface; counted from free HNEt2's N bonded to H and 2 C; its sort is unchecked against measurements", "r²SCAN": 0.02, "RPBE": -0.06, "PBEsol": 0.11}, {"member": "bare Mo(110)", "note": "1s of N in HNEt2, bonded to H and 2 C, and to Mo of the surface; counted from free HNEt2's N bonded to H and 2 C; its sort is unchecked against measurements", "r²SCAN": 0.03, "RPBE": -0.11, "PBEsol": 0.07}, {"member": "hydroxylated monoclinic HfO₂(-111), with 2.3 terminal OH and 2.3 bridging OH per nm²", "note": "1s of N in HNEt2, bonded to H and 2 C, and to Hf of the surface; counted from free HNEt2's N bonded to H and 2 C; its sort is unchecked against measurements", "r²SCAN": -0.14, "HSE06": -0.09, "PBEsol": -0.17}, {"member": "amorphous SiO₂ with 4.1 OH per nm²", "note": "1s of N in HNEt2 (which has no bond to the surface), bonded to H and 2 C; counted from free HNEt2's N bonded to H and 2 C; its sort is unchecked against measurements", "r²SCAN": 0.65, "HSE06": 0.65, "PBEsol": 0.61}, {"member": "α-cristobalite SiO₂(101) with 4.9 single silanols per nm²", "note": "1s of N in HNEt2 (which has no bond to the surface), bonded to H and 2 C; counted from free HNEt2's N bonded to H and 2 C; its sort is unchecked against measurements", "r²SCAN": 0.77, "HSE06": 0.77, "PBEsol": 0.75}], "agreement": {"margin": 0.1, "all methods": {"on_each_member's_sign": {"agree": 2, "disagree": 0, "too_close_to_tell": 5}, "on_each_pair's_order": {"agree": 17, "disagree": 0, "too_close_to_tell": 4}}, "PBEsol against r²SCAN": {"on_each_member's_sign": {"agree": 4, "disagree": 0, "too_close_to_tell": 3}, "on_each_pair's_order": {"agree": 17, "disagree": 0, "too_close_to_tell": 4}, "mean_difference": 0.0171, "mean_absolute_difference_as_percent_of_the_mean_size": 16.0, "mean_absolute_difference_in_changes_between_members_as_percent_of_their_mean_size": 15.0}, "RPBE against r²SCAN": {"on_each_member's_sign": {"agree": 0, "disagree": 0, "too_close_to_tell": 4}, "on_each_pair's_order": {"agree": 3, "disagree": 0, "too_close_to_tell": 3}, "mean_difference": -0.125, "mean_absolute_difference_as_percent_of_the_mean_size": null, "mean_absolute_difference_in_changes_between_members_as_percent_of_their_mean_size": 31.7}, "HSE06 against r²SCAN": {"on_each_member's_sign": {"agree": 2, "disagree": 0, "too_close_to_tell": 1}, "on_each_pair's_order": {"agree": 3, "disagree": 0}, "mean_difference": 0.0167, "mean_absolute_difference_as_percent_of_the_mean_size": 3.2, "mean_absolute_difference_in_changes_between_members_as_percent_of_their_mean_size": 5.5}}}, {"quantity": "C 1s binding energy from the Fermi level, in eV", "methods_and_checks": ["Plane-wave PAW DFT in VASP 6.6.1, as the difference of total energies with and without a core hole, corrected on a surface for the hole's periodic images. Each functional takes the same structure, which r²SCAN+rVV10 in our DFT code relaxed, mostly from a learned potential's proposal. Each element's binding energies are tied to one measured line, so the functionals' agreement on their size shows little, and it's their changes between members that test them. The runs have a frozen core, and on our test molecules r²SCAN's 2p shifts of Al, Si, P and S were on average 6 to 7% larger than all-electron PySCF's, by up to 0.6 eV, and some metals' were off by as large a share or more. A small shift whose initial- and final-state parts nearly cancel can be off by a larger one. A member with unlike atoms of an element gives the sort that its note names. Unless the quantity names an element, that atom can be of another element from one member to the next, as the one that binds comes first. Outside metals each face has its own zero, its vacuum level, so a change of binding energy between faces includes that of their potentials, and spectra wouldn't show it as it stands. Members can differ in their site and coverage, and their own records have the known errors."], "members": [{"member": "bare Cu(111)", "note": "1s of C in HNEt2, bonded to 2 H, N and C; its own record has a doubt; its sort is unchecked against measurements. With a hole in every cell the work function is under 2 eV, so the species probably draws too many electrons.", "r²SCAN": 285.81, "RPBE": 285.81, "PBEsol": 285.72}, {"member": "bare Ru(0001)", "note": "1s of C in HNEt2, bonded to 2 H, N and C; its sort is unchecked against measurements", "r²SCAN": 285.6, "RPBE": 285.57, "PBEsol": 285.5}, {"member": "Ru(0001), with a quarter layer of O in hcp hollows (2×2)", "note": "1s of C in HNEt2, bonded to 2 H, N and C; its sort is unchecked against measurements", "r²SCAN": 285.42, "RPBE": 285.46, "PBEsol": 285.39}, {"member": "bare Mo(110)", "note": "1s of C in HNEt2, bonded to 2 H, N and C; its sort is unchecked against measurements", "r²SCAN": 286.05, "RPBE": 286.01, "PBEsol": 285.94}], "agreement": {"margin": 0.1, "all methods": {"on_each_member's_sign": {"agree": 4, "disagree": 0}, "on_each_pair's_order": {"agree": 6, "disagree": 0}}, "RPBE against r²SCAN": {"on_each_member's_sign": {"agree": 4, "disagree": 0}, "on_each_pair's_order": {"agree": 6, "disagree": 0}, "mean_difference": -0.0075, "mean_absolute_difference_as_percent_of_the_mean_size": 0.0, "mean_absolute_difference_in_changes_between_members_as_percent_of_their_mean_size": 12.9}, "PBEsol against r²SCAN": {"on_each_member's_sign": {"agree": 4, "disagree": 0}, "on_each_pair's_order": {"agree": 6, "disagree": 0}, "mean_difference": -0.0825, "mean_absolute_difference_as_percent_of_the_mean_size": 0.0, "mean_absolute_difference_in_changes_between_members_as_percent_of_their_mean_size": 11.9}}}, {"quantity": "shift from free HNEt2's C bonded to 2 H, N and C, in eV", "methods_and_checks": ["Plane-wave PAW DFT in VASP 6.6.1, as the difference of total energies with and without a core hole, corrected on a surface for the hole's periodic images. Each functional takes the same structure, which r²SCAN+rVV10 in our DFT code relaxed, mostly from a learned potential's proposal. Each element's binding energies are tied to one measured line, so the functionals' agreement on their size shows little, and it's their changes between members that test them. The runs have a frozen core, and on our test molecules r²SCAN's 2p shifts of Al, Si, P and S were on average 6 to 7% larger than all-electron PySCF's, by up to 0.6 eV, and some metals' were off by as large a share or more. A small shift whose initial- and final-state parts nearly cancel can be off by a larger one. A member with unlike atoms of an element gives the sort that its note names. Unless the quantity names an element, that atom can be of another element from one member to the next, as the one that binds comes first. Outside metals each face has its own zero, its vacuum level, so a change of binding energy between faces includes that of their potentials, and spectra wouldn't show it as it stands. Members can differ in their site and coverage, and their own records have the known errors."], "members": [{"member": "bare Cu(111)", "note": "1s of C in HNEt2, bonded to 2 H, N and C; counted from free HNEt2's C bonded to 2 H, N and C; its own record has a doubt; its sort is unchecked against measurements. With a hole in every cell the work function is under 2 eV, so the species probably draws too many electrons.", "r²SCAN": -0.59, "RPBE": -0.77, "PBEsol": -0.64}, {"member": "bare Ru(0001)", "note": "1s of C in HNEt2, bonded to 2 H, N and C; counted from free HNEt2's C bonded to 2 H, N and C; its sort is unchecked against measurements", "r²SCAN": -0.6, "RPBE": -0.75, "PBEsol": -0.62}, {"member": "Ru(0001), with a quarter layer of O in hcp hollows (2×2)", "note": "1s of C in HNEt2, bonded to 2 H, N and C; counted from free HNEt2's C bonded to 2 H, N and C; its sort is unchecked against measurements", "r²SCAN": -0.61, "RPBE": -0.7, "PBEsol": -0.6}, {"member": "bare Mo(110)", "note": "1s of C in HNEt2, bonded to 2 H, N and C; counted from free HNEt2's C bonded to 2 H, N and C; its sort is unchecked against measurements", "r²SCAN": -0.56, "RPBE": -0.73, "PBEsol": -0.61}, {"member": "hydroxylated monoclinic HfO₂(-111), with 2.3 terminal OH and 2.3 bridging OH per nm²", "note": "1s of C in HNEt2, bonded to 2 H, N and C; counted from free HNEt2's C bonded to 2 H, N and C; its sort is unchecked against measurements", "r²SCAN": -0.53, "HSE06": -0.5, "PBEsol": -0.59}, {"member": "amorphous SiO₂ with 4.1 OH per nm²", "note": "1s of C in HNEt2 (which has no bond to the surface), bonded to 2 H, N and C; counted from free HNEt2's C bonded to 2 H, N and C; its sort is unchecked against measurements", "r²SCAN": -0.12, "HSE06": -0.11, "PBEsol": -0.18}, {"member": "α-cristobalite SiO₂(101) with 4.9 single silanols per nm²", "note": "1s of C in HNEt2 (which has no bond to the surface), bonded to 2 H, N and C; counted from free HNEt2's C bonded to 2 H, N and C; its sort is unchecked against measurements", "r²SCAN": 0.18, "HSE06": 0.19, "PBEsol": 0.13}], "agreement": {"margin": 0.1, "all methods": {"on_each_member's_sign": {"agree": 7, "disagree": 0}, "on_each_pair's_order": {"agree": 11, "disagree": 0, "too_close_to_tell": 10}}, "PBEsol against r²SCAN": {"on_each_member's_sign": {"agree": 7, "disagree": 0}, "on_each_pair's_order": {"agree": 11, "disagree": 0, "too_close_to_tell": 10}, "mean_difference": -0.04, "mean_absolute_difference_as_percent_of_the_mean_size": 9.4, "mean_absolute_difference_in_changes_between_members_as_percent_of_their_mean_size": 8.6}, "RPBE against r²SCAN": {"on_each_member's_sign": {"agree": 4, "disagree": 0}, "on_each_pair's_order": {"agree": 0, "disagree": 0, "too_close_to_tell": 6}, "mean_difference": -0.147, "mean_absolute_difference_as_percent_of_the_mean_size": 25.0, "mean_absolute_difference_in_changes_between_members_as_percent_of_their_mean_size": null}, "HSE06 against r²SCAN": {"on_each_member's_sign": {"agree": 3, "disagree": 0}, "on_each_pair's_order": {"agree": 3, "disagree": 0}, "mean_difference": 0.0167, "mean_absolute_difference_as_percent_of_the_mean_size": 6.0, "mean_absolute_difference_in_changes_between_members_as_percent_of_their_mean_size": 2.8}}}, {"quantity": "shift from free HNEt2's C bonded to 3 H and C, in eV", "methods_and_checks": ["Plane-wave PAW DFT in VASP 6.6.1, as the difference of total energies with and without a core hole, corrected on a surface for the hole's periodic images. Each functional takes the same structure, which r²SCAN+rVV10 in our DFT code relaxed, mostly from a learned potential's proposal. Each element's binding energies are tied to one measured line, so the functionals' agreement on their size shows little, and it's their changes between members that test them. The runs have a frozen core, and on our test molecules r²SCAN's 2p shifts of Al, Si, P and S were on average 6 to 7% larger than all-electron PySCF's, by up to 0.6 eV, and some metals' were off by as large a share or more. A small shift whose initial- and final-state parts nearly cancel can be off by a larger one. A member with unlike atoms of an element gives the sort that its note names. Unless the quantity names an element, that atom can be of another element from one member to the next, as the one that binds comes first. Outside metals each face has its own zero, its vacuum level, so a change of binding energy between faces includes that of their potentials, and spectra wouldn't show it as it stands. Members can differ in their site and coverage, and their own records have the known errors."], "members": [{"member": "bare Cu(111)", "note": "1s of C in HNEt2, bonded to 3 H and C; counted from free HNEt2's C bonded to 3 H and C; its own record has a doubt; its sort is unchecked against measurements. With a hole in every cell the work function is under 2 eV, so the species probably draws too many electrons.", "r²SCAN": -0.73, "RPBE": -0.9, "PBEsol": -0.79}, {"member": "bare Ru(0001)", "note": "1s of C in HNEt2, bonded to 3 H and C; counted from free HNEt2's C bonded to 3 H and C; its sort is unchecked against measurements", "r²SCAN": -0.78, "RPBE": -0.93, "PBEsol": -0.81}, {"member": "Ru(0001), with a quarter layer of O in hcp hollows (2×2)", "note": "1s of C in HNEt2, bonded to 3 H and C; counted from free HNEt2's C bonded to 3 H and C; its own record has a doubt; its sort is unchecked against measurements. With a hole in every cell the work function is under 2 eV, so the species probably draws too many electrons.", "r²SCAN": -0.71, "RPBE": -0.8, "PBEsol": -0.72}, {"member": "bare Mo(110)", "note": "1s of C in HNEt2, bonded to 3 H and C; counted from free HNEt2's C bonded to 3 H and C; its sort is unchecked against measurements", "r²SCAN": -0.85, "RPBE": -1.02, "PBEsol": -0.9}, {"member": "hydroxylated monoclinic HfO₂(-111), with 2.3 terminal OH and 2.3 bridging OH per nm²", "note": "1s of C in HNEt2, bonded to 3 H and C; counted from free HNEt2's C bonded to 3 H and C; its sort is unchecked against measurements", "r²SCAN": -0.86, "HSE06": -0.85, "PBEsol": -0.93}, {"member": "amorphous SiO₂ with 4.1 OH per nm²", "note": "1s of C in HNEt2 (which has no bond to the surface), bonded to 3 H and C; counted from free HNEt2's C bonded to 3 H and C; its sort is unchecked against measurements", "r²SCAN": -0.46, "HSE06": -0.46, "PBEsol": -0.52}, {"member": "α-cristobalite SiO₂(101) with 4.9 single silanols per nm²", "note": "1s of C in HNEt2 (which has no bond to the surface), bonded to 3 H and C; counted from free HNEt2's C bonded to 3 H and C; its sort is unchecked against measurements", "r²SCAN": -0.05, "HSE06": -0.05, "PBEsol": -0.09}], "agreement": {"margin": 0.1, "all methods": {"on_each_member's_sign": {"agree": 6, "disagree": 0, "too_close_to_tell": 1}, "on_each_pair's_order": {"agree": 15, "disagree": 0, "too_close_to_tell": 6}}, "PBEsol against r²SCAN": {"on_each_member's_sign": {"agree": 6, "disagree": 0, "too_close_to_tell": 1}, "on_each_pair's_order": {"agree": 15, "disagree": 0, "too_close_to_tell": 6}, "mean_difference": -0.0457, "mean_absolute_difference_as_percent_of_the_mean_size": 7.2, "mean_absolute_difference_in_changes_between_members_as_percent_of_their_mean_size": 7.9}, "RPBE against r²SCAN": {"on_each_member's_sign": {"agree": 4, "disagree": 0}, "on_each_pair's_order": {"agree": 2, "disagree": 0, "too_close_to_tell": 4}, "mean_difference": -0.145, "mean_absolute_difference_as_percent_of_the_mean_size": 18.9, "mean_absolute_difference_in_changes_between_members_as_percent_of_their_mean_size": null}, "HSE06 against r²SCAN": {"on_each_member's_sign": {"agree": 2, "disagree": 0, "too_close_to_tell": 1}, "on_each_pair's_order": {"agree": 3, "disagree": 0}, "mean_difference": 0.00333, "mean_absolute_difference_as_percent_of_the_mean_size": 0.7, "mean_absolute_difference_in_changes_between_members_as_percent_of_their_mean_size": 1.2}}}, {"quantity": "shift from the substrate's own line, of a surface atom that the species has changed, in eV", "methods_and_checks": ["Plane-wave PAW DFT in VASP 6.6.1, as the difference of total energies with and without a core hole, corrected on a surface for the hole's periodic images. Each functional takes the same structure, which r²SCAN+rVV10 in our DFT code relaxed, mostly from a learned potential's proposal. Each element's binding energies are tied to one measured line, so the functionals' agreement on their size shows little, and it's their changes between members that test them. The runs have a frozen core, and on our test molecules r²SCAN's 2p shifts of Al, Si, P and S were on average 6 to 7% larger than all-electron PySCF's, by up to 0.6 eV, and some metals' were off by as large a share or more. A small shift whose initial- and final-state parts nearly cancel can be off by a larger one. A member with unlike atoms of an element gives the sort that its note names. Unless the quantity names an element, that atom can be of another element from one member to the next, as the one that binds comes first. Outside metals each face has its own zero, its vacuum level, so a change of binding energy between faces includes that of their potentials, and spectra wouldn't show it as it stands. Members can differ in their site and coverage, and their own records have the known errors."], "members": [{"member": "bare Cu(111)", "note": "2p3/2 of surface Cu bonded to 9 Cu, and to N of the species; its sort is unchecked against measurements", "r²SCAN": -0.33, "RPBE": -0.33, "PBEsol": -0.33}, {"member": "bare Ru(0001)", "note": "3d5/2 of surface Ru bonded to 9 Ru, and to N of the species; its sort is unchecked against measurements", "r²SCAN": -0.18, "RPBE": -0.18, "PBEsol": -0.15}, {"member": "Ru(0001), with a quarter layer of O in hcp hollows (2×2)", "note": "3d5/2 of surface Ru bonded to 9 Ru, and to N of the species; its sort is unchecked against measurements", "r²SCAN": -0.34, "RPBE": -0.32, "PBEsol": -0.28}, {"member": "bare Mo(110)", "note": "3d5/2 of surface Mo bonded to 10 Mo, and to N of the species; its sort is unchecked against measurements", "r²SCAN": -0.06, "RPBE": -0.1, "PBEsol": -0.09}, {"member": "hydroxylated monoclinic HfO₂(-111), with 2.3 terminal OH and 2.3 bridging OH per nm²", "note": "4f7/2 of surface Hf bonded to 6 O, and to N of the species; its sort is unchecked against measurements", "r²SCAN": 0.16, "HSE06": 0.19, "PBEsol": 0.15}], "agreement": {"margin": 0.1, "all methods": {"on_each_member's_sign": {"agree": 4, "disagree": 0, "too_close_to_tell": 1}, "on_each_pair's_order": {"agree": 8, "disagree": 0, "too_close_to_tell": 2}}, "PBEsol against r²SCAN": {"on_each_member's_sign": {"agree": 4, "disagree": 0, "too_close_to_tell": 1}, "on_each_pair's_order": {"agree": 8, "disagree": 0, "too_close_to_tell": 2}, "mean_difference": 0.01, "mean_absolute_difference_as_percent_of_the_mean_size": 12.1, "mean_absolute_difference_in_changes_between_members_as_percent_of_their_mean_size": 17.3}, "RPBE against r²SCAN": {"on_each_member's_sign": {"agree": 3, "disagree": 0, "too_close_to_tell": 1}, "on_each_pair's_order": {"agree": 4, "disagree": 0, "too_close_to_tell": 2}, "mean_difference": -0.005, "mean_absolute_difference_as_percent_of_the_mean_size": 6.6, "mean_absolute_difference_in_changes_between_members_as_percent_of_their_mean_size": 18.2}}}, {"quantity": "N 1s binding energy from the clean face's vacuum level, in eV", "methods_and_checks": ["Plane-wave PAW DFT in VASP 6.6.1, as the difference of total energies with and without a core hole, corrected on a surface for the hole's periodic images. Each functional takes the same structure, which r²SCAN+rVV10 in our DFT code relaxed, mostly from a learned potential's proposal. Each element's binding energies are tied to one measured line, so the functionals' agreement on their size shows little, and it's their changes between members that test them. The runs have a frozen core, and on our test molecules r²SCAN's 2p shifts of Al, Si, P and S were on average 6 to 7% larger than all-electron PySCF's, by up to 0.6 eV, and some metals' were off by as large a share or more. A small shift whose initial- and final-state parts nearly cancel can be off by a larger one. A member with unlike atoms of an element gives the sort that its note names. Unless the quantity names an element, that atom can be of another element from one member to the next, as the one that binds comes first. Outside metals each face has its own zero, its vacuum level, so a change of binding energy between faces includes that of their potentials, and spectra wouldn't show it as it stands. Members can differ in their site and coverage, and their own records have the known errors."], "members": [{"member": "hydroxylated monoclinic HfO₂(-111), with 2.3 terminal OH and 2.3 bridging OH per nm²", "note": "1s of N in HNEt2, bonded to H and 2 C, and to Hf of the surface; its sort is unchecked against measurements", "r²SCAN": 404.3, "HSE06": 404.38, "PBEsol": 404.37}, {"member": "amorphous SiO₂ with 4.1 OH per nm²", "note": "1s of N in HNEt2 (which has no bond to the surface), bonded to H and 2 C; its sort is unchecked against measurements", "r²SCAN": 405.09, "HSE06": 405.12, "PBEsol": 405.15}, {"member": "α-cristobalite SiO₂(101) with 4.9 single silanols per nm²", "note": "1s of N in HNEt2 (which has no bond to the surface), bonded to H and 2 C; its sort is unchecked against measurements", "r²SCAN": 405.21, "HSE06": 405.24, "PBEsol": 405.29}], "agreement": {"margin": 0.1, "all methods": {"on_each_member's_sign": {"agree": 3, "disagree": 0}, "on_each_pair's_order": {"agree": 3, "disagree": 0}}, "HSE06 against r²SCAN": {"on_each_member's_sign": {"agree": 3, "disagree": 0}, "on_each_pair's_order": {"agree": 3, "disagree": 0}, "mean_difference": 0.0467, "mean_absolute_difference_as_percent_of_the_mean_size": 0.0, "mean_absolute_difference_in_changes_between_members_as_percent_of_their_mean_size": 5.5}, "PBEsol against r²SCAN": {"on_each_member's_sign": {"agree": 3, "disagree": 0}, "on_each_pair's_order": {"agree": 3, "disagree": 0}, "mean_difference": 0.07, "mean_absolute_difference_as_percent_of_the_mean_size": 0.0, "mean_absolute_difference_in_changes_between_members_as_percent_of_their_mean_size": 2.2}}}, {"quantity": "C 1s binding energy from the clean face's vacuum level, in eV", "methods_and_checks": ["Plane-wave PAW DFT in VASP 6.6.1, as the difference of total energies with and without a core hole, corrected on a surface for the hole's periodic images. Each functional takes the same structure, which r²SCAN+rVV10 in our DFT code relaxed, mostly from a learned potential's proposal. Each element's binding energies are tied to one measured line, so the functionals' agreement on their size shows little, and it's their changes between members that test them. The runs have a frozen core, and on our test molecules r²SCAN's 2p shifts of Al, Si, P and S were on average 6 to 7% larger than all-electron PySCF's, by up to 0.6 eV, and some metals' were off by as large a share or more. A small shift whose initial- and final-state parts nearly cancel can be off by a larger one. A member with unlike atoms of an element gives the sort that its note names. Unless the quantity names an element, that atom can be of another element from one member to the next, as the one that binds comes first. Outside metals each face has its own zero, its vacuum level, so a change of binding energy between faces includes that of their potentials, and spectra wouldn't show it as it stands. Members can differ in their site and coverage, and their own records have the known errors."], "members": [{"member": "hydroxylated monoclinic HfO₂(-111), with 2.3 terminal OH and 2.3 bridging OH per nm²", "note": "1s of C in HNEt2, bonded to 2 H, N and C; its sort is unchecked against measurements", "r²SCAN": 290.72, "HSE06": 290.77, "PBEsol": 290.7}, {"member": "amorphous SiO₂ with 4.1 OH per nm²", "note": "1s of C in HNEt2 (which has no bond to the surface), bonded to 2 H, N and C; its sort is unchecked against measurements", "r²SCAN": 291.13, "HSE06": 291.16, "PBEsol": 291.11}, {"member": "α-cristobalite SiO₂(101) with 4.9 single silanols per nm²", "note": "1s of C in HNEt2 (which has no bond to the surface), bonded to 2 H, N and C; its sort is unchecked against measurements", "r²SCAN": 291.43, "HSE06": 291.46, "PBEsol": 291.42}], "agreement": {"margin": 0.1, "all methods": {"on_each_member's_sign": {"agree": 3, "disagree": 0}, "on_each_pair's_order": {"agree": 3, "disagree": 0}}, "HSE06 against r²SCAN": {"on_each_member's_sign": {"agree": 3, "disagree": 0}, "on_each_pair's_order": {"agree": 3, "disagree": 0}, "mean_difference": 0.0367, "mean_absolute_difference_as_percent_of_the_mean_size": 0.0, "mean_absolute_difference_in_changes_between_members_as_percent_of_their_mean_size": 2.8}, "PBEsol against r²SCAN": {"on_each_member's_sign": {"agree": 3, "disagree": 0}, "on_each_pair's_order": {"agree": 3, "disagree": 0}, "mean_difference": -0.0167, "mean_absolute_difference_as_percent_of_the_mean_size": 0.0, "mean_absolute_difference_in_changes_between_members_as_percent_of_their_mean_size": 1.4}}}]}